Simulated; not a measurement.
{"formula": "Mn2GaCr3O8", "space_group": "R-3m", "property": "Bader charges", "method": {"name": "r²SCAN+U (U = 1.7 eV on Mn and 1 eV on Cr), with Bader's analysis of the density", "program": "our DFT code", "known_error": "In our tests on over 100 crystals, our DFT code's and VASP's mean charges of an element differed by 0.01 e in the median, and by about 0.3 e at most, in perchlorates, where our DFT code's match a calculation with all the electrons."}, "notes": ["A Bader charge is not an oxidation state: in a salt it's usually smaller, and in an alloy it also counts how the atoms share the space.", "Our own script averages the atoms' charges, and gives any maximum of the density on a bond between two like atoms of a non-metal or metalloid to those atoms.", "The remaining notes are on the crystal's structure and ground state.", "In our tests on oxides, the gap in r²SCAN with a U missed measured ones by 0.5 eV on average, and was about as often too wide as too narrow.", "r²SCAN+U can choose the wrong magnetic order, or give one to a crystal that really has none."], "caution": "The crystal's structure or ground state is in some doubt; see the notes after the results.", "values": {"mean_charges_e": {"Mn": 1.5, "Ga": 1.98, "Cr": 1.85, "O": -1.32}, "mean_basin_volumes_Å3": {"Mn": 11.8, "Ga": 7.0, "Cr": 7.8, "O": 12.1}}, "structure": {"cell": {"a": 5.988, "c": 14.586}, "sites": [["Mn", "6c", 0, 0, 0.3755], ["Ga", "3a", 0, 0, 0], ["Cr", "9d", 0.5, 0, 0.5], ["O", "6c", 0, 0, 0.2358], ["O", "18h", 0.1475, 0.8525, 0.0877]], "relaxed_in": "r²SCAN+U (U = 1.7 eV on Mn and 1 eV on Cr)", "starting_structure": "a guess, made by putting other elements into another crystal's structure, and relaxing or resizing it with learned potentials"}, "ground_state": {"method": "r²SCAN+U", "program": "our DFT code", "energy_above_hull_meV_per_atom": 1, "magnetic_order": "ferrimagnetic"}, "notes_on_the_results": {"notes": ["The remaining notes are on the crystal's structure and ground state.", "In rougher runs, whose k-points may differ, another magnetic order has nearly the lowest one's energy, and a gap in r²SCAN+U that is about 0.3 eV wider."]}, "run_times": {"this_property": ["Our DFT code, r²SCAN+U single point with Bader charges (14 atoms, 400 k-points, spin-polarised): 23 s on 16 vCPUs (AMD EPYC)."]}}